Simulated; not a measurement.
{"formula": "MnGaTeO6", "space_group": "C2/c", "property": "refractive index and optical absorption", "method": {"name": "r²SCAN+U by independent particles, moved to HSE06's gap, without excitons, local fields, phonons or spin–orbit coupling", "program": "dft", "known_error": "We have no test on magnets, and in our tests on 54 other crystals with direct gaps over 1.2 eV, it missed the refractive index measured below the gap by 3% on average."}, "notes": ["The onsets share the error of HSE06's gap. In our tests on 44 magnetic insulators of 3d metals, HSE06 missed the measured gap, mostly an edge of absorption, by 0.7 eV on average, and was usually too wide.", "Coordinates of k are in the reciprocal axes of the conventional cell.", "The remaining notes are on the crystal's structure and ground state.", "In our tests on oxides, the gap in r²SCAN with a U missed measured ones by 0.5 eV on average, and was about as often too wide as too narrow.", "r²SCAN+U can choose the wrong magnetic order, or give one to a crystal that really has none.", "With a U, an order of the d orbitals can distort a crystal far more than it really does."], "caution": "Some of these results are doubtful; see the notes after them.", "values": {"refractive_index_at_long_wavelengths": 2.15, "electronic_permittivity": 4.61, "refractive_index_at_589_nm": 2.3, "refractive_index_at_589_nm_by_polarisation": {"along b": 2.28, "at 28° from a": 2.29, "at 27° from c": 2.34}, "birefringence_at_long_wavelengths": 0.031, "birefringence_at_589_nm": 0.062, "abbe_number": null, "onset_of_direct_absorption_at_1_per_μm_eV": 2.5, "onset_above_band_gap_eV": 0.3, "onset_of_direct_absorption_at_10_per_μm_eV": 2.81, "direct_absorption_at_589_nm_per_μm": 0, "efficiency_of_an_ideal_solar_cell_0.5_μm_thick_by_direct_absorption_percent": 11.0}, "structure": {"cell": {"a": 4.942, "b": 8.828, "c": 8.805, "beta": 90.86}, "sites": [["Mn", "4a", 0, 0, 0], ["Ga", "4e", 0, 0.3203, 0.25], ["Te", "4e", 0, 0.6523, 0.25], ["O", "8f", 0.1614, 0.4914, 0.3694], ["O", "8f", 0.1762, 0.1542, 0.374], ["O", "8f", 0.1764, 0.1934, 0.8647]], "relaxed_in": "r²SCAN+U (U = 1.7 eV on Mn)", "starting_structure": "a calculated one from the Alexandria database"}, "ground_state": {"method": "r²SCAN+U", "program": "dft", "energy_above_hull_meV_per_atom": 80, "magnetic_order": "ferromagnetic"}, "notes_on_the_results": {"notes": ["Every transition is moved up by 1.45 eV, which makes the least direct gap 2.35 eV, as in HSE06. The band gap in HSE06 is 2.20 eV, and without phonons nothing is absorbed between the two.", "The transition across r²SCAN+U's least direct gap, at the zone-boundary point k = (0, 1, 0), is forbidden or nearly so: its Kane energy 2|p|²/m is under 0.01 eV. The first transition at that point whose mean Kane energy is 1 eV or more lies 2.84 eV higher.", "Some polarisation reaches 1 per μm at 2.47 eV, and at 2.63 eV all of them do, a spread of 0.15 eV. The first polarisation lies at 32° from c and the last at 39° from a, 83° apart.", "Up to 9 eV, the mean ε₂, smoothed, has peaks of 3.3 at 3.1 eV and 3.0 at 6.2 eV.", "The mean index rises by 0.2543 from 656 to 486 nm, for an Abbe number of 5.1, which doesn't count, since the crystal absorbs at or near those wavelengths.", "Sunlight (AM1.5G) offers 10.7 mA/cm² above the band gap of 2.20 eV, of which a film 500 nm thick on a mirror, with no reflection at its front, absorbs 6.3 by direct transitions. With only the radiative loss of a perfect absorber with that gap, a film's efficiency would be 11.0%. That is as uncertain as the absorption near the edge.", "The shift exceeds the gap that it corrects, so the strength of the absorption near the edge is uncertain. Where that absorption is strong, the index is uncertain too, even at long wavelengths. In a magnet one shift for all transitions is crude, and those within an ion's own shell, which colour many such crystals, are missing. If p, d or f levels of Te form a band edge, spin–orbit coupling mixes them, which can brighten a weak or forbidden transition, though not one that parity forbids, and can shrink the spread between polarisations.", "The remaining notes are on the crystal's structure and ground state.", "The crystal's relaxation began in space group P-31c with 18 atoms in the primitive cell, and didn't keep that symmetry.", "The gap depends on the magnetic order: on the k-points of the final runs in r²SCAN+U, an order with opposed spins at +1.3 meV per Mn has a gap about 0.4 eV wider than the given order's."]}, "run_times": {"this_property": ["HSE06 single point with band energies (18 atoms, 45 k-points, bands at 7 k-points, spin-polarised): 63 s on 16 vCPUs (AMD EPYC).", "r²SCAN+U single point with independent-particle optics, 2 runs (18 atoms, 240 k-points, spin-polarised): 42 s (1 k-point for the optics, 33 empty bands) and 15 min (56 empty bands) on 16 vCPUs (AMD EPYC).", "Together these used 4.4 vCPU-hours."]}}